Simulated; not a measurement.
{"formula": "LaMn4Al8", "space_group": "I4/mmm", "property": "magnetic ground state among collinear orders", "method": {"name": "r²SCAN", "program": "dft", "known_error": "On metals of V to Ni other than oxides and halides in our tests, it told rightly whether a magnet has a net moment or is an antiferromagnet in 82 of 96, made strong magnets' net moments 14% too large on average, and gave moments to 13 of 22 that have no magnetic order."}, "notes": ["The moments are spins alone, and a site's is that within a sphere whose radius is about 0.4 of its atom's shortest bond.", "r²SCAN can give a metal moments that are too large, or that the real one lacks, and can choose the wrong order."], "caution": "Some of these results are doubtful; see the notes after them.", "structure": {"cell": {"a": 9.046, "c": 5.141}, "sites": [["La", "2a", 0, 0, 0], ["Mn", "8f", 0.25, 0.25, 0.25], ["Al", "8i", 0.3462, 0, 0], ["Al", "8j", 0.2736, 0.5, 0]], "relaxed_in": "r²SCAN", "starting_structure": "a calculated one from the Materials Project"}, "values": {"magnetic_order": "antiferromagnetic", "kind_of_order_is_decided_in_this_method": true, "net_moment_μB_per_formula_unit": 0.0, "site_moments_μB": {"Mn": [2.96, -2.96]}, "list_of_orders": [{"order": "parallel spins", "energy_meV_per_magnetic_atom": 0}, {"order": "the ground state's order (spins opposed in all of the Mn–Mn pairs at 2.61 Å, all at 4.49 Å and none at 5.23 Å)", "energy_meV_per_magnetic_atom": 4.6}, {"order": "spins opposed in half of the Mn–Mn pairs at 2.61 Å, half at 4.49 Å and all at 5.23 Å", "energy_meV_per_magnetic_atom": 6.8}, {"order": "spins opposed in none of the Mn–Mn pairs at 2.61 Å, 1/4 at 4.49 Å and none at 5.23 Å", "energy_meV_per_magnetic_atom": 30}]}, "ground_state": {"method": "r²SCAN", "program": "dft", "energy_above_hull_meV_per_atom": 17}, "notes_on_the_results": {"notes": ["By their coarse meshes of k-points, the list's energies can be several meV off.", "Spins are opposed in all of the Mn–Mn pairs at 2.57 Å. The spins form alternating (111) layers, 2.0 Å apart.", "This is the lowest state found from 11 collinear starts. The list's distances and energies, per Mn, are from rougher runs with fewer k-points, on the structure relaxed from parallel spins. With the two compared states relaxed and with the full k-points, this state lies 9.5 meV per Mn below parallel spins. The list leaves out further states, from +34 up.", "By our own fit to the orders' energies, the couplings compete. So a non-collinear order, which this search leaves out, may be lower.", "This order ends lower than in the list, after a relaxation that strains the crystal by up to 1.7%."]}}